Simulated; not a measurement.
{"material": "amorphous SiO₂/largely crystalline HfO₂ with an oxide layer of 75% Ti and 25% Dy", "family": "dipole layers between amorphous silica and largely crystalline hafnia", "design": {"dopant": "Dy", "codopant": "Ti", "share": 75}, "added_cations_1e14_per_cm2": {"Dy": 1.81, "Ti": 5.44}, "method": "Learned potentials made this structure. NEP89 quenched the two films, and PET-MAD relaxed them, and then, with every mass set to 25 u, melted the middle of the stack at 5000 K, held it at 3200 K for 4.5 ps, cooled it to 1400 K in 9 ps and then to 100 K, and relaxed it. r²SCAN in our DFT code at 500 eV (PAW, Γ point, dipole correction) then relaxed it for up to 12 steps, towards 0.12 eV/Å. Atoms tagged 0 stayed where the potentials put them, and those tagged 2 moved as one body. The undoped stacks' and crystalline oxides' values were calculated beforehand in our DFT code, with the same PAW files. A threshold shift is the vacuum step of a blank, which is the same stack with a layer of HfO₂, less this stack's. The learned potential is poor for open 4f shells, so it melted Y in place of Dy, and only the DFT relaxation tells the two apart. There Dy is trivalent, with its 4f electrons held in the core, so their levels are left out of the gap.", "check_against_measurements": "This method missed its check: for six elements, differences between mean shifts were 0.32 V off, where 0.25 was allowed and predicting no change gives 0.44. That supports a large change's direction, and not its size. The other quantities are unchecked. Measured with Dy alone, in other stacks: about −0.25 V from a 1 nm cap, of which an unknown share reached the interface (Van Elshocht et al., Journal of Vacuum Science and Technology B 27, 209, 2009). Measured with Ti alone, in other stacks: about +0.25 V for 1 nm of its oxide (Maeng et al., Applied Physics Letters 96, 082905, 2010).", "limits": "There is no silicon channel, gate metal or fixed charge, and the layer was put at the interface by hand. The potentials have no explicit long-range electrostatics. PET-MAD's energies favour large dipoles more than r²SCAN's do, so it probably exaggerates differences between layers. The slab's free faces can set its gap. The melt's height is fixed by an assumed volume for each oxide, which the added thickness mostly repeats.", "note": "This is one small glass. Its step scatters from glass to glass by 0.6 to 1.2 V, depending on the layer, so only the mean of many is a prediction. A state's shares are as our DFT code divides it among the atoms, and another division would give other shares.", "caution": "Some of these results are doubtful; see the notes after them.", "zero_of_the_shifts": "The blank only adds HfO₂ to HfO₂, which should shift nothing, yet its vacuum step lies 0.26 ± 0.05 V from that of the stack with no layer, for an unknown cause. So the zero of these shifts is unsure by about that much, and those from the blank were mostly more negative than the measured ones. This layer's mean shift is negative from the blank and positive from the stack with no layer, so the calculation doesn't show which way it moves a threshold.", "threshold_shift_of_all_cells_V": {"mean": -0.011, "standard_error": 0.064, "cells": 127, "mean_from_the_stack_with_no_layer": 0.257}, "r2SCAN": {"vacuum_step_hafnia_less_silica_eV": -1.655, "slab_gap_eV": 3.436, "highest_filled_state_shares": {"O": 0.95, "Si": 0.0, "Hf": 0.03, "Ti": 0.02, "Dy": 0.0}, "lowest_empty_state_shares": {"O": 0.19, "Si": 0.0, "Hf": 0.03, "Ti": 0.77, "Dy": 0.0}, "threshold_shift_V": -0.344, "largest_force_left_eV_per_angstrom": 0.113, "dopants": {"Dy": {"effective_coordination_number": 5.55, "oxygen_bond_angstrom": 2.301, "share_of_its_oxygens_on_Si": 0.23, "share_of_its_oxygens_on_Hf": 0.62}, "Ti": {"effective_coordination_number": 4.64, "oxygen_bond_angstrom": 1.901, "share_of_its_oxygens_on_Si": 0.04, "share_of_its_oxygens_on_Hf": 0.75}}, "Si_O_Si_bridges": 46, "oxygens_on_one_Si": 4, "O_O_bonds": 0}, "HSE06_on_that_structure": {"vacuum_step_hafnia_less_silica_eV": -1.743, "slab_gap_eV": 4.726}, "structure_from_the_learned_potentials": {"cell_angstrom": [10.5, 10.5, 29.0], "elements": "O O O O Si O O Si O O O Si O O Si O O Si O O O O O O O O O O Si O Si O Si O O Si O Si O O O O Si O Si O O Si O O Si Si Si O O Si O O O O O Si Si O Si Si O Si Si Si O O O O O O O O O O O Hf Hf O Hf Hf O O O O O O O O O O O O O Hf O Hf O Hf O O O Hf O O O O Hf O O O O O Hf O Hf O Hf Hf Hf Hf Hf Hf Hf Hf O O O Hf Hf O O Hf O O O Hf O Hf O O Ti O Ti O Dy O O O Dy Ti O O Ti O O O O O O Ti Ti", "tags": "10111101010011110011001101001001100010001001010101010111000000010100100111211111222121211122212122222212121112221111221211211111212212222222111211111111111111111111111", "positions_angstrom": [[1.258, 1.79, 10.05], [8.316, 8.392, 5.472], [5.927, 8.69, 14.485], [1.246, 0.307, 12.243], [1.468, 1.797, 11.673], [8.904, 5.014, 12.236], [6.318, 6.711, 5.293], [4.632, 2.232, 11.709], [1.421, 1.264, 5.547], [6.065, 9.479, 10.47], [6.534, 1.057, 5.972], [5.37, 5.598, 5.985], [3.616, 9.767, 10.119], [4.319, 5.373, 9.776], [7.489, 9.165, 11.217], [0.325, 2.901, 12.139], [9.181, 1.003, 5.613], [1.27, 0.757, 8.844], [7.708, 10.367, 12.287], [8.204, 2.452, 12.081], [0.269, 9.429, 5.748], [5.67, 9.144, 5.78], [7.762, 7.683, 11.906], [3.024, 7.473, 9.0], [2.613, 5.385, 7.588], [6.685, 5.568, 10.914], [7.86, 4.992, 8.149], [8.038, 2.604, 7.33], [5.112, 5.326, 11.206], [3.978, 0.631, 5.748], [2.709, 4.539, 6.204], [9.068, 6.271, 9.998], [2.41, 8.708, 9.888], [3.137, 3.019, 6.501], [5.168, 0.045, 8.045], [8.206, 8.943, 8.372], [1.254, 9.67, 9.268], [0.126, 0.5, 6.13], [1.202, 4.577, 5.611], [2.591, 0.856, 7.917], [5.011, 1.445, 10.325], [9.595, 8.329, 7.793], [6.825, 8.054, 6.054], [4.615, 6.378, 12.342], [2.78, 1.459, 6.416], [4.974, 3.796, 11.692], [8.992, 4.563, 5.81], [8.122, 6.179, 11.323], [10.44, 6.802, 5.819], [5.685, 1.608, 12.842], [10.389, 5.257, 6.292], [1.698, 9.288, 12.692], [3.793, 6.082, 8.428], [0.741, 8.83, 13.882], [9.418, 3.696, 10.022], [7.331, 1.343, 12.894], [3.939, 5.173, 5.316], [8.042, 10.459, 7.806], [7.034, 8.044, 7.683], [0.086, 0.824, 7.743], [4.993, 6.322, 7.385], [9.786, 8.22, 6.178], [7.77, 4.099, 6.799], [8.479, 9.114, 9.944], [9.235, 4.966, 9.019], [4.994, 10.441, 9.675], [6.305, 4.276, 6.141], [5.329, 0.082, 6.422], [9.368, 3.516, 11.654], [7.97, 1.132, 6.695], [10.423, 5.112, 7.927], [1.803, 8.304, 11.355], [1.958, 2.458, 17.81], [3.468, 2.508, 15.309], [5.758, 7.006, 23.653], [7.194, 6.961, 19.624], [4.593, 3.513, 20.055], [4.405, 5.207, 18.142], [4.616, 10.455, 19.828], [8.733, 3.497, 16.338], [8.52, 1.754, 21.891], [1.8, 8.751, 23.279], [4.386, 0.002, 22.18], [4.488, 2.036, 18.013], [9.634, 3.504, 22.18], [5.885, 5.291, 19.578], [5.798, 5.249, 21.697], [9.902, 7.022, 19.984], [6.68, 6.839, 16.333], [7.13, 10.486, 19.799], [8.2, 7.0, 23.705], [2.948, 0.002, 23.704], [3.271, 5.252, 21.892], [2.128, 8.781, 17.806], [0.507, 7.004, 23.651], [2.013, 3.566, 19.962], [5.758, 3.502, 23.655], [0.55, 8.75, 21.694], [2.948, 3.502, 23.707], [1.8, 5.252, 23.279], [8.199, 0.001, 23.703], [7.052, 8.751, 23.28], [4.075, 7.432, 15.766], [1.8, 1.75, 23.279], [1.936, 0.134, 19.444], [0.548, 5.252, 21.693], [9.918, 10.473, 19.992], [0.858, 8.79, 19.538], [4.757, 6.977, 20.144], [3.271, 1.753, 21.891], [8.522, 8.751, 21.89], [8.52, 5.253, 21.889], [8.621, 7.022, 18.181], [7.079, 3.427, 19.808], [1.965, 7.018, 19.538], [9.935, 8.688, 18.036], [8.199, 3.503, 23.707], [5.798, 1.744, 21.697], [3.019, 6.897, 17.597], [0.548, 1.743, 21.695], [4.384, 7.756, 13.798], [1.409, 6.923, 16.261], [7.051, 1.75, 23.281], [5.953, 8.673, 19.59], [3.503, 10.352, 17.887], [0.84, 5.32, 19.663], [0.815, 1.814, 19.53], [8.584, 3.395, 18.447], [4.385, 3.503, 22.183], [5.935, 1.704, 19.522], [2.948, 7.002, 23.705], [5.799, 8.75, 21.697], [9.941, 5.174, 18.208], [9.636, 0.003, 22.178], [7.051, 5.252, 23.281], [3.271, 8.752, 21.89], [0.508, 3.504, 23.649], [4.386, 7.004, 22.18], [5.758, 0.003, 23.653], [0.507, 0.002, 23.651], [7.375, 5.078, 17.979], [8.582, 10.464, 18.358], [7.296, 8.807, 17.855], [9.636, 7.003, 22.178], [9.912, 3.45, 20.052], [3.241, 9.214, 13.264], [9.126, 1.684, 15.726], [3.028, 2.153, 12.016], [3.323, 3.625, 18.585], [7.286, 1.692, 17.855], [0.649, 9.25, 15.964], [4.612, 8.408, 18.029], [1.029, 4.009, 15.598], [5.12, 10.346, 16.545], [5.502, 1.983, 15.822], [1.857, 2.244, 15.915], [6.212, 4.067, 15.486], [2.174, 0.34, 16.364], [5.764, 8.462, 16.311], [1.978, 5.074, 17.885], [7.637, 1.495, 14.496], [9.848, 1.728, 18.067], [0.208, 1.592, 15.014], [9.091, 10.445, 16.327], [9.191, 6.258, 16.175], [7.436, 5.136, 16.09], [0.408, 5.39, 16.47]]}, "structure_after_r2SCAN": {"cell_angstrom": [10.5, 10.5, 29.0], "elements": "O O O O Si O O Si O O O Si O O Si O O Si O O O O O O O O O O Si O Si O Si O O Si O Si O O O O Si O Si O O Si O O Si Si Si O O Si O O O O O Si Si O Si Si O Si Si Si O O O O O O O O O O O Hf Hf O Hf Hf O O O O O O O O O O O O O Hf O Hf O Hf O O O Hf O O O O Hf O O O O O Hf O Hf O Hf Hf Hf Hf Hf Hf Hf Hf O O O Hf Hf O O Hf O O O Hf O Hf O O Ti O Ti O Dy O O O Dy Ti O O Ti O O O O O O Ti Ti", "tags": "10111101010011110011001101001001100010001001010101010111000000010100100111211111222121211122212122222212121112221111221211211111212212222222111211111111111111111111111", "positions_angstrom": [[1.255, 1.812, 10.022], [8.316, 8.392, 5.472], [5.883, 8.534, 14.179], [1.138, 0.225, 12.106], [1.418, 1.74, 11.64], [8.876, 4.942, 12.243], [6.318, 6.711, 5.293], [4.582, 2.148, 11.702], [1.421, 1.264, 5.547], [6.024, 9.369, 10.422], [6.534, 1.057, 5.972], [5.37, 5.598, 5.985], [3.588, 9.75, 10.104], [4.319, 5.284, 9.712], [7.442, 9.068, 11.179], [0.276, 2.838, 12.121], [9.181, 1.003, 5.613], [1.27, 0.757, 8.844], [7.67, 10.297, 12.199], [8.148, 2.394, 11.991], [0.269, 9.429, 5.748], [5.67, 9.144, 5.78], [7.693, 7.597, 11.88], [3.056, 7.475, 8.958], [2.613, 5.385, 7.588], [6.688, 5.436, 10.887], [7.86, 4.992, 8.149], [8.038, 2.604, 7.33], [5.106, 5.213, 11.129], [3.978, 0.631, 5.748], [2.709, 4.539, 6.204], [9.067, 6.243, 10.022], [2.4, 8.688, 9.823], [3.137, 3.019, 6.501], [5.168, 0.045, 8.045], [8.206, 8.943, 8.372], [1.245, 9.666, 9.239], [0.126, 0.5, 6.13], [1.202, 4.577, 5.611], [2.591, 0.856, 7.917], [5.012, 1.376, 10.332], [9.595, 8.329, 7.793], [6.825, 8.054, 6.054], [4.554, 6.295, 12.188], [2.78, 1.459, 6.416], [4.92, 3.706, 11.653], [8.992, 4.563, 5.81], [8.094, 6.101, 11.319], [10.44, 6.802, 5.819], [5.652, 1.525, 12.832], [10.389, 5.257, 6.292], [1.582, 9.205, 12.551], [3.793, 6.082, 8.428], [0.548, 8.644, 13.614], [9.405, 3.675, 9.999], [7.306, 1.26, 12.789], [3.939, 5.173, 5.316], [8.042, 10.459, 7.806], [7.034, 8.044, 7.683], [0.086, 0.824, 7.743], [4.993, 6.322, 7.385], [9.786, 8.22, 6.178], [7.77, 4.099, 6.799], [8.465, 9.063, 9.943], [9.235, 4.966, 9.019], [4.981, 10.388, 9.659], [6.305, 4.276, 6.141], [5.329, 0.082, 6.422], [9.332, 3.459, 11.618], [7.97, 1.132, 6.695], [10.423, 5.112, 7.927], [1.789, 8.209, 11.25], [1.989, 2.182, 17.468], [3.51, 2.251, 14.981], [5.791, 6.729, 23.277], [7.219, 6.702, 19.246], [4.623, 3.254, 19.685], [4.434, 4.936, 17.769], [4.636, 10.191, 19.465], [8.783, 3.288, 16.003], [8.554, 1.478, 21.514], [1.834, 8.475, 22.903], [4.42, -0.274, 21.804], [4.521, 1.788, 17.665], [9.668, 3.228, 21.804], [5.91, 5.031, 19.203], [5.832, 4.973, 21.321], [9.936, 6.744, 19.618], [6.706, 6.598, 15.936], [7.146, 10.221, 19.443], [8.233, 6.724, 23.329], [2.982, -0.274, 23.328], [3.305, 4.976, 21.515], [2.159, 8.516, 17.468], [0.541, 6.728, 23.275], [2.045, 3.288, 19.614], [5.791, 3.225, 23.278], [0.584, 8.474, 21.318], [2.982, 3.225, 23.331], [1.833, 4.975, 22.903], [8.233, -0.275, 23.327], [7.086, 8.475, 22.904], [4.059, 7.211, 15.459], [1.834, 1.474, 22.903], [1.95, -0.13, 19.088], [0.582, 4.976, 21.317], [9.944, 10.219, 19.62], [0.887, 8.516, 19.18], [4.778, 6.704, 19.764], [3.305, 1.477, 21.514], [8.556, 8.475, 21.514], [8.553, 4.977, 21.513], [8.658, 6.753, 17.815], [7.106, 3.172, 19.447], [1.988, 6.741, 19.173], [9.955, 8.421, 17.696], [8.232, 3.227, 23.331], [5.832, 1.468, 21.321], [3.04, 6.622, 17.257], [0.581, 1.467, 21.319], [4.268, 7.702, 13.556], [1.406, 6.663, 15.946], [7.084, 1.474, 22.905], [5.98, 8.404, 19.227], [3.529, 10.078, 17.551], [0.872, 5.039, 19.292], [0.844, 1.551, 19.159], [8.604, 3.155, 18.09], [4.419, 3.227, 21.807], [5.963, 1.448, 19.16], [2.982, 6.725, 23.328], [5.833, 8.474, 21.321], [9.964, 4.92, 17.851], [9.67, -0.273, 21.802], [7.085, 4.976, 22.905], [3.305, 8.476, 21.514], [0.542, 3.228, 23.273], [4.42, 6.728, 21.804], [5.792, -0.273, 23.277], [0.541, -0.274, 23.275], [7.39, 4.83, 17.618], [8.597, 10.194, 18.012], [7.316, 8.551, 17.494], [9.67, 6.726, 21.802], [9.945, 3.178, 19.671], [3.082, 9.204, 13.222], [9.206, 1.44, 15.507], [2.984, 2.041, 12.017], [3.351, 3.361, 18.221], [7.321, 1.442, 17.51], [0.63, 9.016, 15.686], [4.642, 8.139, 17.682], [1.065, 3.728, 15.257], [5.152, 10.108, 16.249], [5.553, 1.727, 15.503], [1.909, 1.963, 15.577], [6.233, 3.826, 15.135], [2.198, 0.081, 16.041], [5.809, 8.227, 15.999], [2.005, 4.786, 17.524], [7.639, 1.316, 14.372], [9.871, 1.473, 17.666], [0.243, 1.306, 14.714], [9.111, 10.164, 16.004], [9.21, 6.018, 15.834], [7.455, 4.898, 15.719], [0.422, 5.118, 16.102]]}, "notes_on_the_results": {"known_limit": "Where our DFT code holds a lanthanide's 4f shell in the core, it uses pslibrary's PAW files with an added f projector. That projector was set by agreement with VASP, so a repeat in VASP isn't wholly independent. "}, "run_times": ["melt and quench of 2 cells with the learned potential PET-MAD, 64 runs (167 atoms): 2,048 to 5,146 s each on 4 vCPUs (AMD EPYC, Intel Xeon).", "r²SCAN relaxation in our DFT code, 127 runs (167 atoms): 100 to 1,174 s each on 16 vCPUs (AMD EPYC, Intel Xeon).", "HSE06 single point in our DFT code, 4 runs (167 atoms): 507 to 1,115 s each on 16 vCPUs (AMD EPYC, Intel Xeon)."]}